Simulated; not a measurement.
{"material": "amorphous Ga₆₆Sn₁₉Si₁₅ oxide", "family": "amorphous oxide semiconductors", "design": {"base": "Ga", "second": "Sn", "second_percent": 19, "third": "Si", "third_percent": 15, "fourth": null, "fourth_percent": 0}, "nominal_atomic_percent": {"Ga": 24.72, "O": 62.55, "Si": 5.62, "Sn": 7.12}, "method": "One cell of this glass, which learned potentials quenched from the melt and DFT then relaxed. One cell's values scatter about the glass's. Springs kept the hot anions from pairing. So fast a quench leaves more disorder than a real glass has, and the composition may really crystallise or unmix. VASP then calculated the cells in r²SCAN+rVV10 at one k-point, without spin. A cell counts as relaxed if no force is over 0.15 eV/Å. A learned potential proposes how the ions follow a strain or a field, and directions in which it slides are pinned. That can leave one cell's modulus a fifth too high. The moduli are Voigt's averages, an upper bound. Neighbours are counted within 1.32 times the cation's usual distance to its three nearest anions, and their means are over the cations. The mean bond length averages each kind of bond's median. The formation energy is from the elements' crystals and molecules, whose runs had their own cutoff and k-meshes, with no correction. The electrons' responses are plain r²SCAN's. The spectrum is of independent electrons on a finer mesh, with the empty bands raised by HSE06's shift. Tauc's line is fitted where α is 30,000 to 200,000 per cm, and no gap is given where it ends well below the cells' lowest transitions. The index is at 633 nm, from ε∞ in a finite field, with that spectrum's dispersion.", "check_against_measurements": {"summary": "Against measurements on dense films and bulk glasses of oxides and oxynitrides, this method's mean error, and its root-mean-square error in a change, were: density 1% low and 5% (45 cases); Young's modulus 18% low and 21% (29 cases); index 1% high and 3% (34 cases); dielectric constant κ 3% low and 37% (76 cases); Tauc gap 13% low and 23% (31 cases, and 1 with no value). Over amorphous materials of all sorts, they were 1% high and 2% for 50 bond lengths, and 1% high and 13% for 53 coordination numbers. No formation energy or thermal conductivity was compared.", "properties": {"density": {"bar": "met", "least_change_taken_as_resolved": "12%"}, "Young's modulus": {"bar": "missed, with an error in a change of 21% (23% among films), against a bar of 11% and 64% for predicting no change", "least_change_taken_as_resolved": "26%"}, "refractive index": {"bar": "missed, with an error in a change of 4.1% among films, against a bar of 3.5% and 19% for predicting no change", "least_change_taken_as_resolved": "7%"}, "dielectric constant κ": {"bar": "missed, with an error in a change of 37% (45% among films), against a bar of 15% and 90% for predicting no change", "least_change_taken_as_resolved": "57%"}, "mean bond length": {"bar": "missed, with an error in a change of 2.7% among films, against a bar of 2% and 22% for predicting no change", "least_change_taken_as_resolved": "4%"}, "mean coordination number": {"bar": "missed, with an error in a change of 13% (15% among films), against a bar of 10% and 69% for predicting no change", "least_change_taken_as_resolved": "17%"}}}, "atoms_in_the_cell": {"Ga": 24, "O": 62, "Si": 6, "Sn": 7}, "density_g_per_cm3": 4.929, "youngs_modulus_gpa": 108.942, "mean_coordination": 4.676, "mean_bond_length_angstrom": 1.895, "formation_energy_ev_per_atom": -2.092, "static_dielectric_constant": 10.407, "refractive_index": 1.845, "bulk_modulus_gpa": 92.13, "shear_modulus_gpa": 41.807, "electronic_dielectric_constant": 3.305, "hse06_gap_between_levels_at_gamma_ev": 3.23, "failures": [], "structure_from_the_learned_potential": {"cubic_cell_side_angstrom": 10.719, "positions_angstrom": {"Ga": [[4.332, 1.737, 5.806], [4.561, 5.217, 1.372], [2.746, 6.645, 7.667], [9.016, 10.284, 2.864], [2.386, 0.144, 3.555], [0.864, 5.492, 4.464], [5.662, 2.448, 2.085], [6.842, 8.733, 0.951], [8.686, 3.138, 2.657], [3.844, 10.403, 0.697], [9.536, 1.976, 5.099], [0.011, 8.273, 3.881], [8.332, 5.295, 4.821], [3.281, 7.508, 3.25], [7.676, 2.732, 10.21], [10.297, 0.83, 9.998], [6.997, 6.246, 7.269], [5.593, 8.634, 7.936], [0.202, 3.686, 10.554], [0.963, 9.461, 1.015], [10.419, 0.596, 7.31], [3.153, 2.928, 10.415], [8.166, 9.769, 5.889], [5.788, 7.882, 4.668]], "O": [[1.772, 3.291, 0.911], [5.051, 8.932, 0.338], [7.068, 9.97, 7.684], [0.626, 5.009, 6.302], [2.007, 6.487, 9.382], [9.311, 9.378, 4.487], [10.321, 3.24, 1.798], [9.137, 3.626, 4.51], [1.513, 7.541, 6.548], [1.594, 9.466, 4.592], [6.9, 4.298, 9.754], [5.875, 7.543, 6.453], [3.004, 1.79, 7.179], [5.767, 5.068, 2.689], [0.259, 9.688, 6.769], [9.146, 1.332, 3.379], [1.486, 4.204, 3.434], [6.517, 9.669, 5.044], [3.435, 6.701, 1.55], [0.251, 0.384, 0.816], [5.833, 1.502, 6.804], [2.623, 9.388, 10.154], [0.973, 0.876, 8.699], [8.822, 0.776, 6.267], [4.342, 3.406, 1.213], [6.183, 1.896, 3.75], [7.254, 9.92, 2.355], [1.46, 1.625, 3.139], [3.919, 0.44, 4.532], [2.564, 9.783, 2.032], [4.371, 3.406, 9.165], [1.559, 3.517, 9.153], [4.203, 6.563, 4.628], [0.807, 7.732, 0.496], [4.735, 5.751, 10.294], [7.236, 6.981, 3.929], [6.652, 4.982, 5.557], [3.851, 3.32, 5.076], [5.519, 5.232, 7.753], [9.539, 2.548, 9.948], [1.521, 7.078, 3.671], [6.88, 6.951, 1.275], [2.936, 9.732, 6.94], [8.308, 9.189, 0.015], [6.94, 7.497, 8.772], [4.711, 8.728, 3.381], [8.792, 8.272, 6.892], [7.395, 2.67, 1.349], [8.656, 5.577, 6.807], [9.381, 10.611, 8.75], [4.89, 10.389, 8.527], [4.914, 0.695, 1.788], [8.342, 5.088, 2.781], [0.304, 2.133, 6.303], [3.298, 1.104, 10.307], [3.081, 5.021, 6.953], [10.366, 9.123, 2.318], [6.848, 1.368, 9.349], [10.454, 5.406, 10.457], [10.018, 6.598, 4.728], [10.289, 7.412, 8.809], [4.05, 7.688, 8.424]], "Si": [[1.637, 9.198, 6.209], [7.058, 6.063, 2.574], [1.114, 3.013, 2.417], [6.201, 0.64, 8.097], [5.409, 4.609, 9.248], [0.484, 6.735, 10.036]], "Sn": [[2.862, 0.199, 8.564], [3.618, 7.576, 10.401], [1.723, 3.392, 7.162], [10.22, 6.793, 6.828], [8.537, 8.791, 8.863], [5.693, 10.668, 3.52], [4.72, 4.929, 5.69]]}}, "structure_relaxed_by_dft": {"cubic_cell_side_angstrom": 10.728, "positions_angstrom": {"Ga": [[4.353, 1.748, 5.804], [4.583, 5.242, 1.371], [2.754, 6.634, 7.659], [9.022, 10.288, 2.851], [2.392, 0.141, 3.561], [0.866, 5.495, 4.481], [5.664, 2.462, 2.093], [6.832, 8.722, 0.949], [8.69, 3.141, 2.662], [3.849, 10.413, 0.69], [9.55, 1.976, 5.102], [0.006, 8.275, 3.88], [8.349, 5.302, 4.829], [3.277, 7.536, 3.248], [7.681, 2.744, 10.212], [10.311, 0.836, 10.013], [7.004, 6.254, 7.285], [5.593, 8.641, 7.948], [0.205, 3.684, 10.579], [0.969, 9.468, 1.009], [10.426, 0.597, 7.324], [3.162, 2.938, 10.426], [8.172, 9.773, 5.896], [5.795, 7.898, 4.668]], "O": [[1.781, 3.282, 0.928], [5.049, 8.937, 0.316], [7.082, 9.978, 7.694], [0.628, 5.024, 6.331], [1.999, 6.483, 9.376], [9.322, 9.387, 4.488], [10.331, 3.245, 1.801], [9.169, 3.639, 4.521], [1.512, 7.548, 6.552], [1.591, 9.471, 4.599], [6.905, 4.314, 9.742], [5.89, 7.562, 6.46], [3.011, 1.799, 7.173], [5.757, 5.059, 2.728], [0.262, 9.692, 6.786], [9.141, 1.333, 3.38], [1.486, 4.201, 3.453], [6.521, 9.687, 5.047], [3.441, 6.722, 1.547], [0.263, 0.397, 0.83], [5.852, 1.508, 6.813], [2.612, 9.403, 10.155], [0.981, 0.885, 8.71], [8.83, 0.776, 6.278], [4.356, 3.423, 1.199], [6.192, 1.9, 3.764], [7.249, 9.925, 2.347], [1.447, 1.623, 3.167], [3.929, 0.434, 4.539], [2.571, 9.776, 2.039], [4.373, 3.412, 9.156], [1.563, 3.523, 9.172], [4.198, 6.59, 4.64], [0.838, 7.728, 0.496], [4.734, 5.764, 10.292], [7.251, 6.994, 3.93], [6.664, 4.995, 5.558], [3.889, 3.325, 5.037], [5.509, 5.249, 7.749], [9.546, 2.554, 9.946], [1.517, 7.08, 3.67], [6.826, 6.934, 1.283], [2.942, 9.744, 6.945], [8.328, 9.158, 0.03], [6.945, 7.508, 8.794], [4.721, 8.749, 3.367], [8.801, 8.27, 6.9], [7.398, 2.679, 1.345], [8.67, 5.575, 6.837], [9.395, 10.606, 8.772], [4.895, 10.404, 8.53], [4.91, 0.704, 1.795], [8.34, 5.085, 2.779], [0.307, 2.143, 6.318], [3.318, 1.11, 10.306], [3.087, 5.001, 6.943], [10.371, 9.118, 2.305], [6.855, 1.36, 9.369], [10.456, 5.407, 10.47], [10.015, 6.599, 4.738], [10.295, 7.419, 8.825], [4.044, 7.694, 8.428]], "Si": [[1.641, 9.203, 6.217], [7.052, 6.057, 2.589], [1.114, 3.011, 2.43], [6.214, 0.639, 8.106], [5.406, 4.622, 9.245], [0.482, 6.734, 10.046]], "Sn": [[2.869, 0.21, 8.563], [3.599, 7.584, 10.403], [1.721, 3.392, 7.183], [10.228, 6.797, 6.845], [8.543, 8.793, 8.876], [5.7, 10.682, 3.52], [4.726, 4.942, 5.676]]}}, "run_times": ["melt and quench on the learned potential PET-MAD-S 1.6 (with VASP's single points, to correct its pressure), 6 runs (96 to 104 atoms): 2,613 to 4,400 s each on 16 vCPUs (AMD EPYC, Intel Xeon).", "r²SCAN+rVV10 relaxation in VASP, 6 runs (96 to 104 atoms): 520 to 2,555 s each on 16 vCPUs (AMD EPYC, Intel Xeon).", "r²SCAN response to a field in VASP, 4 runs (96 to 104 atoms): 1,334 to 3,809 s each on 16 vCPUs (AMD EPYC, Intel Xeon).", "r²SCAN+rVV10 force constants in VASP, 4 runs (96 to 104 atoms): 1,231 to 2,002 s each on 16 vCPUs (AMD EPYC, Intel Xeon).", "r²SCAN+rVV10 elastic constants in VASP, 6 runs (96 to 104 atoms): 2,295 to 3,691 s each on 16 vCPUs (AMD EPYC, Intel Xeon).", "HSE06 levels in VASP, 4 runs (96 to 104 atoms): 237 to 389 s each on 16 vCPUs (AMD EPYC, Intel Xeon).", "r²SCAN optical spectrum in VASP, 4 runs (96 to 104 atoms): 1,483 to 2,828 s each on 16 vCPUs (AMD EPYC, Intel Xeon)."]}